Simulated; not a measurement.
{"formula": "Ti6C3ON2", "space_group": "C2/m", "property": "optical response and colour of a metal", "method": {"name": "r²SCAN", "program": "dft", "known_error": "In our tests on 21 metals, its reflectance near 633 nm missed the measured one by 4 percentage points in the median, but by 19 to 28 in copper, TiN and AuAl₂, and in an earlier test by 38 in VN."}, "notes": ["The spectrum is that of independent particles, without local fields or spin–orbit coupling. The free electrons' damping isn't calculated, but taken as 0.1 eV. The transitions between bands are smeared by 0.1 eV, and their lifetimes, which would smooth peaks and dips, are left out.", "A reflectance is a flat surface's at normal incidence, and the colour is that of its mirror reflection in daylight. They and ε are means over polarisations. The film is free-standing and has that mean ε, and the sunlight is AM1.5G. The sphere is far smaller than the wavelength, and a value for a range is a mean over photon energy. The dip is the lowest clear local minimum from 390 to 750 nm, and its place is only rough.", "The lowest plasmon is taken as the first energy at which ε₁ rises through zero with an ε₂ under 2, or under 5 if that zero is sharp. The strongest peak of energy loss can lie far higher. Over 8 eV ε₁ often grazes zero, so the plasmon can be many eV wide, and another zero could have counted. Its energy hasn't been tested against measurement."], "structure": {"cell": {"a": 13.251, "b": 3.021, "c": 6.079, "beta": 103.71}, "sites": [["Ti", "4i", 0.1671, 0, 0.0835], ["Ti", "4i", 0.1717, 0, 0.5846], ["Ti", "4i", 0.4987, 0, 0.7642], ["C", "2a", 0, 0, 0], ["C", "4i", 0.3337, 0, 0.6657], ["O", "2c", 0, 0, 0.5], ["N", "4i", 0.3345, 0, 0.1702]], "relaxed_in": "r²SCAN", "starting_structure": "a calculated one from the Alexandria database"}, "values": {"unscreened_plasma_energy_of_free_electrons_eV": 4.72, "least_unscreened_plasma_energy_over_polarisations_eV": 4.07, "polarisation_of_plasmon_and_onset": "in the direction in which the crystal conducts best", "lowest_plasmon_eV": 12.14, "interband_onset_eV": null, "reflectance_percent": {"450 nm": 31, "550 nm": 29, "633 nm": 36, "650 nm": 39}, "permittivity_at_633_nm": {"ε1": 0.03, "ε2": 6.4}, "dip_in_reflectance": {"wavelength_nm": 540, "reflectance_percent": 28}, "interband_ε2": {"0.5 eV": 66, "0.75 eV": 40, "1 eV": 16, "1.25 eV": 11, "1.5 eV": 8.1, "2 eV": 6.1, "3 eV": 9.7, "5 eV": 9.2}, "colour_CIELAB": {"L*": 62, "a*": 7, "b*": -2, "C*": 7}, "sunlight_absorbed_by_an_opaque_piece_percent": 44, "daylight_through_a_10_nm_film_percent": 53, "width_of_hyperbolic_range_eV": 0.0, "absorption_of_a_small_sphere_in_water_um2_per_um3": {"400 to 700 nm": 19, "700 to 1350 nm": 9.6}, "mean_interband_ε2_from_800_to_2500_nm": 26}, "ground_state": {"method": "r²SCAN", "program": "dft", "energy_above_hull_meV_per_atom": 4, "magnetic_order": "none"}, "notes_on_the_results": {"notes": ["The free electrons' plasma energy is 4.72 eV (5.6 along b, 4.4 at 36° from a and 4.1 at 23° from c). The plasmon is given for light polarised in the direction in which the crystal conducts best. That polarisation's ε₁ first rises through zero at 1.98 eV, but with an ε₂ of 4.7 that is too damped to count as a plasmon. With such a loss a zero counts only if its width is under a fifth of its energy, and this one's width is 0.59 eV. The lowest zero that is sharp, or has little loss, is the plasmon at 12.14 eV.", "Up to 8 eV, the mean ε₂ of the transitions between bands has a local peak of 11 at 5.8 eV. For light polarised in the direction in which the crystal conducts best, the ε₂ of the transitions between bands is already over 1 at 0.3 eV, the lowest energy that is looked at, so no onset is given. A clear window, in which it stays under 1 just above the plasmon, is looked for only where the plasmon lies under 5 eV.", "At 633 nm, by axis, ε is −1.5 + 5.2i at 33° from a, −0.31 + 4.6i along b and 1.9 + 9.3i at 19° from c. Depending on the polarisation, the reflectance runs from 31 to 39%, a contrast of 8 points.", "Between 0.5 and 5 eV, a small sphere of it in water absorbs with its most prominent peak at 1.81 eV, where its cross-section for each volume is 33 μm² per μm³ and ε is −3.1 + 4.3i for the polarisation that absorbs most. The sphere's plasmon needs ε₁ near −3.5 and a small ε₂.", "From 5.93 eV to 6.75 eV, ε₁ is negative for one polarisation and positive for another, and that is the widest of several such stretches. But to count as hyperbolic it has to be larger in size than ε₂ in both, and no such range is 0.05 eV wide. Within that stretch it comes nearest at 6.21 eV, where ε is −0.48 + 9.5i along b and 0.44 + 8.9i at 31° from a."]}, "run_times": {"this_property": ["r²SCAN single point with independent-particle optics (12 atoms, 525 k-points, 124 bands, k·p interpolation between the k-points): 42 s on 16 vCPUs (AMD EPYC)."]}}